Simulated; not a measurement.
{"formula": "CaV2O4", "space_group": "P2_1/m", "property": "dielectric response", "method": {"name": "r²SCAN+U (U = 1 eV on V) finite displacements for the vibrations and the Born charges, by forces and Berry phases, and HSE06 perturbation theory for the electronic permittivity, at 0 K, in its magnetic order", "program": "dft", "known_error": "In our tests of this method on magnetic insulators in which HSE06 gave a value, most of them with a U, the electronic permittivity was typically 5% from the measured one (12 crystals, whose mean errors reached 10%), and the static one typically 7% (15, many measured at room temperature, whose mean errors reached 21%)."}, "notes": ["Perturbation theory here doesn't take r²SCAN with spin, so the electronic permittivity is HSE06's, on the same structure.", "The indices and the reflectance, at normal incidence, hold well below the gap and above the vibrations, and the polarisability is by Clausius and Mossotti's relation. A single permittivity is a mean over directions, and the single index and the reflectance follow from the mean electronic permittivity. The principal indices are listed lowest first, and the birefringence is their spread.", "Tensors have x along a and y in the plane of a and b, and a Born tensor is that of the atom at its site's listed position, with a row for each direction of the field. An element's sites are numbered in the structure's order.", "The listed frequencies are harmonic, at Γ and transverse, with each degenerate set given once. Stability away from Γ wasn't calculated.", "The remaining notes are on the crystal's structure and ground state.", "In our tests on oxides, the gap in r²SCAN with a U missed measured ones by 0.5 eV on average, and was about as often too wide as too narrow.", "r²SCAN+U can choose the wrong magnetic order, or give one to a crystal that really has none."], "caution": "Some of these results are doubtful; see the notes after them.", "structure": {"cell": {"a": 5.117, "b": 11.111, "c": 5.898, "beta": 90.62}, "sites": [["Ca", "2e", 0.1586, 0.25, 0.2589], ["Ca", "2e", 0.5309, 0.25, 0.762], ["V", "2a", 0, 0, 0], ["V", "2c", 0, 0, 0.5], ["V", "4f", 0.4886, 0.5103, 0.7502], ["O", "4f", 0.1557, 0.5995, 0.749], ["O", "4f", 0.18, 0.588, 0.2505], ["O", "4f", 0.3372, 0.104, 0.5133], ["O", "4f", 0.3372, 0.1048, 0.0053]], "relaxed_in": "r²SCAN+U (U = 1 eV on V)", "starting_structure": "a calculated one from the Materials Project"}, "values": {"static_permittivity": 11.7, "electronic_permittivity": 4.17, "ionic_permittivity": 7.57, "refractive_index": 2.04, "principal_refractive_indices": [1.845, 2.079, 2.187], "birefringence": 0.342, "reflectance_below_the_gap": 0.117, "electronic_polarisability_Å3_per_formula_unit": 10.3, "static_permittivity_tensor": [[12.7, 0, 2.4], [0, 8.6, 0], [2.4, 0, 13.9]], "electronic_permittivity_tensor": [[4.6, 0, 0.23], [0, 3.4, 0], [0.23, 0, 4.5]], "born_charges_e": [{"site": "Ca1", "mean": 2.61, "tensor": [[2.03, 0, -0.03], [0, 3.79, 0], [-0.01, 0, 2.02]]}, {"site": "Ca2", "mean": 2.63, "tensor": [[2.03, 0, 0.03], [0, 3.76, 0], [-0.04, 0, 2.11]]}, {"site": "V1", "mean": 2.94, "tensor": [[2.92, -0.17, 0.28], [-0.04, 1.62, 0], [0.1, 0.27, 4.27]]}, {"site": "V2", "mean": 2.66, "tensor": [[2.4, -0.33, -0.72], [0.02, 1.63, 0.04], [-0.86, -0.02, 3.95]]}, {"site": "V3", "mean": 3.36, "tensor": [[4.63, -0.14, 0.98], [0.05, 1.7, 0.33], [0.77, 0.45, 3.74]]}, {"site": "O1", "mean": -2.17, "tensor": [[-2.19, -0.12, -0.38], [0.24, -1.64, -0.05], [0.11, -0.28, -2.67]]}, {"site": "O2", "mean": -2.32, "tensor": [[-2.62, -0.38, -0.29], [-0.26, -1.63, -0.04], [-0.02, -0.11, -2.72]]}, {"site": "O3", "mean": -2.1, "tensor": [[-2.22, -0.22, -0.01], [-0.01, -1.91, 0.06], [-0.3, -0.01, -2.18]]}, {"site": "O4", "mean": -2.18, "tensor": [[-2.28, -0.2, -0.07], [0.03, -1.92, 0.16], [-0.15, -0.07, -2.34]]}], "infrared_active_frequencies_cm-1": [64, 78, 151, 159, 176, 183, 184, 192, 206, 209, 218, 246, 250, 259, 262, 280, 295, 308, 325, 354, 364, 393, 396, 401, 405, 418, 425, 428, 440, 446, 452, 461, 472, 475, 483, 487, 500, 516, 521, 528, 538, 550, 574, 581, 664], "permittivity_that_each_adds": [0.0, 0.0, 0.35, 0.23, 0.03, 0.04, 0.12, 0.36, 0.03, 0.02, 0.0, 0.04, 0.18, 0.09, 0.04, 0.01, 0.03, 0.36, 1.01, 0.0, 0.0, 0.0, 0.36, 0.0, 1.37, 0.0, 0.0, 1.06, 0.36, 0.01, 0.78, 0.02, 0.04, 0.01, 0.0, 0.04, 0.02, 0.07, 0.05, 0.08, 0.06, 0.04, 0.22, 0.03, 0.0], "other_optical_frequencies_cm-1": [140, 155, 186, 206, 215, 231, 250, 268, 269, 282, 289, 326, 333, 344, 348, 364, 407, 409, 410, 423, 423, 426, 427, 435, 444, 454, 454, 478, 506, 529, 561, 566, 569, 581, 603, 623], "highest_polar_longitudinal_frequency_cm-1": 699}, "ground_state": {"method": "r²SCAN+U", "program": "dft", "energy_above_hull_meV_per_atom": 23, "magnetic_order": "antiferromagnetic"}, "notes_on_the_results": {"notes": ["Of the 7.57 that the ions add to the mean permittivity, 1.37 comes from the vibration at 405 cm⁻¹ (kinetic energy 71% O and 29% V), 1.06 from that at 428 cm⁻¹ (75% O and 23% V) and 1.01 from that at 325 cm⁻¹ (68% Ca, 21% O and 11% V). The lowest vibration that adds 0.1 or more is at 151 cm⁻¹ (54% Ca and 36% V), and adds 0.35. The polar vibrations' mean frequency, weighted by what each adds and taken over inverse squares, is 298 cm⁻¹.", "The lowest optical vibration's kinetic energy is 64% V and 36% O, and the highest one's 71% O and 29% V.", "Where the gap without exact exchange is narrow or closed, as it is here, HSE06's electronic permittivity can be far off.", "The structure's symmetry forbids piezoelectricity.", "For comparison, the crystal was relaxed again and calculated wholly in PBEsol, with a U of 2.4 eV on V. Its volume there is 1.5% smaller. Its gap on the k-mesh is then 1.26 eV. That gives a mean electronic permittivity of 5.37 and a static one of 13.2, with the lowest vibration at 64 cm⁻¹. That relaxation, and any run in PBEsol with phonons or Berry phases, count in this record's times, but not in its values.", "The remaining notes are on the crystal's structure and ground state.", "The crystal's relaxation began in space group P2_1 with 28 atoms in the primitive cell, and ended within 0.03 Å of the higher symmetry of space group P2_1/m.", "The crystal lies 23 meV per atom above another structure of this formula, one from the Materials Project in space group P2_1/c."]}, "run_times": {"this_property": ["r²SCAN+U finite-difference Γ-point phonons with their ground state (56 atoms, 45 k-points, spin-polarised): 2.3 h on 16 vCPUs (Intel Xeon).", "r²SCAN+U single point with Berry-phase polarisation, 45 runs (56 atoms, 112 k-points, spin-polarised): 2.4 to 17 min each on 16 vCPUs, summing to 6.9 h.", "HSE06 single point (56 atoms, 16 k-points, spin-polarised): 2.8 h on 16 vCPUs (Intel Xeon).", "HSE06 DFPT permittivity and Born charges with their ground state (56 atoms, 16 k-points, further k-points of its own for the field's response, spin-polarised): 78 min on 32 vCPUs (Intel Xeon).", "PBEsol+U single point, 3 runs (56 atoms, spin-polarised): from 37 s (16 k-points) to 74 s (60 k-points) on 16 vCPUs (Intel Xeon), summing to 2.5 min.", "PBEsol+U search for the lowest filling of the orbitals (56 atoms, 4 k-points, spin-polarised, light settings): 3.5 min on 16 vCPUs (Intel Xeon).", "PBEsol+U relaxation (56 atoms, 16 k-points, spin-polarised, 7 steps): 35 s on 16 vCPUs (Intel Xeon).", "PBEsol+U single point with band energies, 3 runs (56 atoms, 60 k-points, spin-polarised): from 96 s (bands at 34 k-points) to 2.1 min (bands at 65 k-points) on 16 vCPUs (Intel Xeon), summing to 5.5 min.", "PBEsol+U DFPT Γ-point phonons, permittivity and Born charges with their ground state (56 atoms, 45 k-points, further k-points of its own for the field's response, spin-polarised): 95 min on 16 vCPUs (Intel Xeon).", "Together these used 262 vCPU-hours."]}}